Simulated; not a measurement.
{"property": "migration barrier of a dopant or an impurity", "host": "YF3", "host_structure": "orthorhombic", "guest": "Ta", "defect": "interstitial Ta", "charge": 2, "unpaired_electrons": 1, "choice_of_charge": "A rough first look in r²SCAN tried the charges +5, +4, +3 and +2. This one was taken as the lowest of those over part of the gap. It needn't be the stable one at a given Fermi level.", "definition": "The highest point of the lowest path that was found on which the guest can travel without end in at least one direction, counted from the defect's lowest form (a form is a relaxed local minimum), at a fixed charge and spin. As for diffusion in equilibrium, the path needn't pass through that form, though a guest that starts there has to get out of it first. The guest may take a host atom's site while that atom stays beside it (within 3.3 Å for the lowest form, unless the path has a lower one, and about 4.6 Å on the way, or 0.3 Å more in the larger cell). It leaves out the energy to form the defect, and any trapping at others.", "method": "Plane-wave PAW DFT in our DFT code, on the host's r²SCAN lattice, with the supercell fixed and all atoms free. Forms were relaxed from many starts and joined by climbing-image elastic bands, in r²SCAN at 420 eV, in 64 sites with one mean-value k-point. The search then went on from its low forms and hops in 256 sites with the Γ point. In all it took 279 relaxations and 270 bands in r²SCAN. r²SCAN's barrier is from single points on the deciding structures, at 520 eV with one mean-value k-point. HSE06's adds to each of those the change from r²SCAN to HSE06 in the 64-site cell, where both relaxed the forms and the bands. HSE06 had no search of its own. The number of unpaired electrons was held, and a path on which it changes could be lower. A charged cell has a uniform background, and no correction, which would nearly cancel in a barrier. There is no zero-point, thermal, spin–orbit or added dispersion term.", "known_errors": "Against measured barriers of interstitials, r²SCAN missed 13 in covalent semiconductors, mostly silicon, by 0.11 eV on average (at worst 0.75 too low); 5 of H, Li and He in TiO₂, SnO₂ and In₂O₃ by 0.42 eV on average (at worst 1.15 too low); and 10 loosely measured ones, most in nitrides, by 0.43 eV on average (at worst 1.15 too low). HSE06 did about as well. None was of a halogen or in HfO₂, ZrO₂ or Al₂O₃, and a measured barrier can include trapping or be along a harder direction. The search can miss a lower form or path. A second one, with other random starts and twice the effort, moved 3 of 97 barriers by over 0.1 eV. VASP, on the same structures, came within 0.02 eV of 18 r²SCAN barriers of closed-shell defects in hosts with a gap, on average, and 0.11 at worst.", "migration_barrier_eV": {"r2SCAN": 1.49, "HSE06": 1.48}, "r2SCAN_barrier_is_for_travel": "along [0 1 0]", "directions": {"about": "These are r²SCAN's as relaxed, and those by extent count from form A. Directions and planes are in the conventional cell, and stand for their equivalents, which together may span more dimensions than one path does. All but the lowest had a lighter search, and so are upper bounds.", "r2SCAN_barriers_by_extent_of_travel_eV": {"along [0 1 0]": 1.49, "in all three dimensions": 1.79}}, "path": {"about": "Structures and energies here are r²SCAN's as relaxed, before the final single points, and energies count from form A. A letter stands for all of a form's copies by symmetry, and a hop may be taken either way. Up to five of the lowest forms are listed, with those on the path. Other atoms than those named may lie well off their sites.", "forms": {"A": {"r2SCAN_energy_eV": 0.0, "is": "Ta between the sites. Nearest to the guest are 6 F at 2.02 to 2.12 Å."}, "B": {"r2SCAN_energy_eV": 0.04, "is": "Ta between the sites. Nearest to the guest are 7 F at 2.06 to 2.29 Å."}, "C": {"r2SCAN_energy_eV": 0.86, "is": "Ta between the sites. Nearest to the guest are 7 F at 1.96 to 2.29 Å."}, "D": {"r2SCAN_energy_eV": 0.97, "is": "Ta between the sites. Nearest to the guest are 6 F at 1.91 to 2.16 Å."}, "E": {"r2SCAN_energy_eV": 1.0, "is": "Ta between the sites. Nearest to the guest are 7 F at 1.98 to 2.27 Å."}, "F": {"r2SCAN_energy_eV": 1.25, "is": "Ta between the sites. Nearest to the guest are 7 F at 1.99 to 2.30 Å."}}, "hops": [{"hop": 1, "between": ["A", "F"], "largest_moves": "Ta by 1.2 Å, F by 1.1 Å and F by 1.0 Å", "r2SCAN_energies_along_it_eV": [0.0, 0.11, 0.47, 0.81, 1.12, 1.27, 1.25]}, {"hop": 2, "between": ["F", "B"], "largest_moves": "Ta by 1.1 Å, F by 1.0 Å and F by 0.9 Å", "r2SCAN_energies_along_it_eV": [1.25, 1.27, 1.06, 0.73, 0.22, 0.04]}, {"hop": 3, "between": ["B", "E"], "largest_moves": "Ta by 2.0 Å and F by 1.1 Å", "r2SCAN_energies_along_it_eV": [0.04, 0.71, 1.21, 1.37, 1.49, 1.37, 1.18, 1.0], "is_the_highest": true, "its_moments_or_occupations_change_on_the_way": true}, {"hop": 4, "between": ["E", "D"], "largest_moves": "Y by 0.8 Å, F by 0.7 Å and Ta by 0.5 Å", "r2SCAN_energies_along_it_eV": [1.0, 1.09, 1.07, 0.99, 0.97]}, {"hop": 5, "between": ["D", "E"], "largest_moves": "Y by 0.8 Å, F by 0.7 Å and Ta by 0.5 Å", "r2SCAN_energies_along_it_eV": [0.97, 1.06, 1.1, 1.07, 1.0]}], "a_sequence_of_hops_that_repeats": [1, 2, 3, 4, 5, 3, 2, 1], "at_the_highest_saddle": "Nearest to the guest are 7 F at 2.05 to 2.30 Å.", "in_HSE06": "Its value is from another path than this one, which comes close in r²SCAN."}, "other_spins_with_energies_over_this_lowest_form": [{"unpaired_electrons": 3, "lowest_form_eV": {"r2SCAN_in_the_smaller_cell": 0.25}, "top_of_its_path_eV": {"r2SCAN_in_the_smaller_cell": 1.76}}], "r2SCAN_as_relaxed_by_sites_in_the_supercell_eV": {"64": 1.57, "256": 1.49, "64, for the larger cell's form and saddle": 1.7}, "structures": {"about": "The cells are the host's r²SCAN ones. The atoms are those within 4.5 Å of the guest, in Å from it, as r²SCAN relaxed them. The saddle needn't lie beside the lowest form.", "space_group": "Pnma (62)", "conventional_cell_ang": [[6.374, 0.0, 0.0], [0.0, 6.862, 0.0], [0.0, 0.0, 4.377]], "supercell_ang": [[12.748, 0.0, -8.754], [-12.748, 0.0, -8.754], [0.0, 13.723, 8.754]], "lowest_form": ["Ta 0.00 0.00 0.00", "F -0.33 -1.84 -0.77", "F 0.32 1.84 0.77", "F 1.21 0.20 -1.71", "F -1.21 -0.20 1.71", "F 2.03 -0.29 0.52", "F -2.03 0.30 -0.52", "F -1.00 -0.44 -2.80", "F 1.00 0.45 2.81", "Y 1.00 -1.78 2.29", "Y -1.00 1.78 -2.28", "Y 2.49 1.89 -0.38", "Y -2.49 -1.88 0.38", "Y 0.86 -1.86 -2.75", "Y -0.86 1.86 2.75", "F 0.93 2.88 -1.65", "F -0.94 -2.88 1.66", "F 2.07 -2.88 0.55", "F -2.07 2.89 -0.55", "F 3.02 -1.76 -1.87", "F -3.02 1.77 1.87", "F 3.33 1.73 1.75", "F -3.33 -1.73 -1.75", "F 4.21 0.44 -0.56", "F -4.21 -0.44 0.56", "F -1.09 -3.06 -2.82", "F 1.09 3.06 2.82", "F 1.06 -3.87 -1.71", "F -1.06 3.87 1.72", "Y 4.03 -1.72 0.21", "Y -4.03 1.73 -0.21", "F 3.17 -1.66 2.54", "F -3.17 1.66 -2.54", "F 0.20 1.70 -4.10", "F -0.21 -1.69 4.10", "F -2.16 -3.89 -0.51", "F 2.15 3.90 0.51"], "highest_saddle": ["Ta 0.00 0.00 0.00", "F -1.47 -1.19 -0.77", "F 1.72 0.80 0.81", "F 0.83 -1.86 0.64", "F 1.67 -0.63 -1.31", "F 0.24 1.42 -1.69", "F -1.68 0.28 1.46", "F -0.49 2.20 0.45", "Y 0.18 -1.00 2.69", "Y -0.13 -1.02 -2.77", "F 0.18 1.29 2.83", "F -2.97 1.24 -0.52", "Y 1.68 2.78 -0.34", "F -1.82 -2.14 1.79", "Y 3.27 -0.80 0.35", "F -1.89 0.41 -2.79", "F 0.17 -3.01 -1.67", "Y -3.32 -0.97 0.39", "F 2.38 -0.94 2.58", "Y -1.75 2.57 -2.01", "F 3.51 1.34 -0.59", "Y -1.67 2.56 2.52", "F 1.35 0.37 -3.82", "F -2.00 -2.27 -2.88", "F 0.12 3.88 -1.56", "F 0.24 -3.19 2.73", "F 2.57 2.80 1.82", "F 3.15 -2.89 -0.49", "F -3.06 -3.08 -0.47", "F -0.76 -4.31 0.39", "F 2.49 2.64 -2.56"]}, "warnings_in_any_run_including_those_set_aside": {"cutoff_below_recommended": "The cutoff of 420 eV is below the recommended 500 eV.", "changed_orbitals": "An atom's p, d or f electrons moved to other orbitals or atoms between two SCF runs.", "changed_spin": "The magnetic moment of an atom or the cell changed by 0.5 Bohr magnetons between two SCF runs.", "barrier_in_doubt": "The path is highest at an end point, so it has no barrier, to the accuracy of force_tolerance.", "neb_end_point": "The last end point is at least 1.113 eV higher than another geometry on the same side of the energy maximum, so the barrier from this end point is underestimated.", "neb_electronic_states": "The barrier may be based on energies from two different electronic states.", "band_order_not_read": "Two electronic states cross at the path's highest point."}, "run_times": ["a first look at one charge, with several r²SCAN relaxations side by side, in our DFT code (65 atoms): 434 s on 16 vCPUs (AMD EPYC).", "a stretch of the search, which is many r²SCAN relaxations and elastic bands, in our DFT code, 14 runs (65 to 257 atoms): 3,130 to 7,847 s each on 16 vCPUs (AMD EPYC, Intel Xeon).", "r²SCAN single point, in our DFT code, 6 runs (65 atoms): 13 to 19 s each on 16 vCPUs (AMD EPYC).", "r²SCAN single point, at the higher cutoff and on the finer mesh, in our DFT code, 5 runs (257 atoms): 208 to 299 s each on 16 vCPUs (AMD EPYC).", "relaxations in r²SCAN and then in HSE06, in our DFT code, 2 runs (65 atoms): 162 to 178 s each on 16 vCPUs (AMD EPYC).", "elastic bands in r²SCAN and then in HSE06, with their ends' relaxations, in our DFT code, 3 runs (65 atoms): 1,552 to 1,794 s each on 16 vCPUs (AMD EPYC).", "HSE06 single point, in our DFT code (65 atoms): 106 s on 16 vCPUs (AMD EPYC)."]}